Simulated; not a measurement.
{"formula": "Zn2Sn2As3P", "space_group": "C2", "property": "point defect", "of": {"defect": "Sb on Sn's site"}, "method": {"name": "HSE06 supercell at one k-point, with the atoms held where r²SCAN+rVV10 left them after a search in PBEsol, and corrected for its size", "program": "VASP 6.6.1, with our DFT code for the band gap and the permittivities, and pydefect 0.10.1 for the correction", "known_error": "Twenty donors' levels were 0.13 eV from measured ones on average, but the eight deeper than 0.1 eV were 0.3 off and the worst 1.2."}, "notes": ["Charges from +1 to −1 were calculated, in a supercell of 48 atoms whose images lie 10.8 Å apart. There, at one mean-value k-point, away from Γ, VASP relaxed nine defect structures with PBEsol, and then, with r²SCAN+rVV10, the best at each charge that the defect held. A relaxation stops, often at its first step in the second functional, once it is predicted to gain under 4 meV more in the first or 8 meV in the second, and that gain is counted. One that runs out of steps may have up to 50 meV left. The size correction (after Kumagai and Oba) uses a static permittivity of 14.5 to 15.1 by axis.", "Only the nearest neighbours are listed, so longer bonds may be left out.", "A shallow level's depth isn't the hybrid's own, since the model takes its mass and permittivity from the study in r²SCAN."], "caution": "The crystal's structure or ground state is in some doubt; see the notes after the results.", "values": {"host_band_gap_eV": 0.97, "stable_charges": [1, 0], "transition_levels": [{"charges": "+1/0", "above_valence_band_eV": 0.97, "below_conduction_band_eV": 0.0, "kind": "shallow donor"}]}, "structure": {"cell": {"a": 12.968, "b": 5.792, "c": 5.775, "beta": 116.44}, "sites": [["Zn", "4c", 0.1206, 0, 0.8604], ["Sn", "4c", 0.1244, 0.4877, 0.3776], ["As", "2a", 0, 0.7662, 0], ["As", "4c", 0.2499, 0.7416, 0.7769], ["P", "2b", 0, 0.2252, 0.5]], "relaxed_in": "r²SCAN+rVV10", "starting_structure": "a calculated one from the Open Quantum Materials Database"}, "ground_state": {"method": "r²SCAN+rVV10", "program": "our DFT code", "energy_above_hull_meV_per_atom": 2, "magnetic_order": "none"}, "notes_on_the_results": {"notes": ["VASP then ran HSE06 on three of the defect's structures and on the perfect cell, with the atoms held. Those are the states that were stable in r²SCAN or might become so, and the hybrid hasn't tested any other charge. The valence-band top is the perfect cell's highest level, moved by r²SCAN's step from its k-point to the true top, and the gap of 1.0 eV is HSE06's by our DFT code. These values leave out spin–orbit coupling, which narrows the ground state's gap by 0.07 eV.", "As the Fermi level rises through the gap, the defect's charge goes from +1 to 0. (+1/0) is shallow: no deeper state of its electron was found, and a hydrogen-like model with a calculated band mass of 0.072 free-electron masses binds it by under 0.01 eV. No negative state was found to be stable in the gap (though the crossing (+1/−1) lies only 0.31 eV inside the conduction band).", "Counting from the valence-band top, the study from r²SCAN+rVV10's energies, in the same gap, has (+1/0) at 0.93 eV.", "At a charge of +1, it has 1 P at 2.53 Å and 3 As at 2.62 Å, where Sn had 1 P at 2.54 Å and 3 As at 2.61 Å.", "The remaining notes are on the crystal's structure and ground state.", "At its size, the gap in r²SCAN+rVV10 is typically 20 to 40% too narrow, by our tests, and can be under half the real one."]}, "run_times": {"this_property": ["Our DFT code, r²SCAN single point, 2 runs (8 atoms): 11 s (48 k-points) and 22 s (200 k-points) on 4 vCPUs (AMD EPYC).", "Our DFT code, r²SCAN single point with band energies (8 atoms, 135 k-points, bands at 172 k-points): 15 s on 16 vCPUs (AMD EPYC).", "Our DFT code, r²SCAN single point with band energies, 2 runs (8 atoms): 12 s (5×5×5 k-mesh, bands at 4 k-points) and 19 s (135 k-points, bands at 5 k-points) on 4 vCPUs (AMD EPYC).", "Our DFT code, HSE06 single point with band energies (8 atoms, 75 k-points, bands at 3 k-points): 1.9 min on 16 vCPUs (AMD EPYC).", "Our DFT code, r²SCAN DFPT Γ-point phonons, permittivity and Born charges with their ground state (8 atoms, 200 k-points, further k-points of its own for the field's response): 3.7 min on 16 vCPUs (AMD EPYC).", "pydefect, finite-size charge corrections, 10 runs: 2 to 4 s each on 4 vCPUs, summing to 29 s.", "Its runs, timed or not, include those on the perfect crystal, and the semilocal search for the defect's structures."]}}